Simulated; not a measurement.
{"material": "amorphous Ta₀.₈Tb₀.₂O₂.₃ on 4H-SiC", "family": "amorphous insulators on GaN and silicon carbide", "design": {"channel": "4H-SiC", "host": "Ta", "guest": "Tb", "share": 0.2, "nitrogen": 0}, "what": "one periodic stack of amorphous Ta₀.₈Tb₀.₂O₂.₃ and 4H-SiC(0001), with two interfaces", "formula": "Ta24Tb6C120H24O81Si120", "method": "Quenched from the melt with the learned potential PET-MAD, and partly relaxed in r²SCAN (our DFT code) with the channel's inner planes held. The barriers use this stack's line-up, HSE06 edges for the channel, and dielectric-dependent PBE0 edges for the vibrating glass. The channel is two mirrored halves, whose backs are capped with hydrogen and face each other across a gap.", "check_against_measurements": {"summary": "Barriers for holes were compared with 18 photoemission values from three groups, mostly of simple oxides on GaN. A change of insulator within one group's values was 0.63 eV off, against 1.03 eV for predicting no change, but among the metal oxides alone it was hardly better than predicting no change. Barriers for electrons failed the same check (1.6 eV off, no better than no change), and oxynitrides, the interface's own dipole and the other properties are unchecked.", "properties": {"barrier for holes": {"bar": "missed, with an error in a change of 0.63 eV, where 0.5 was allowed and predicting no change gives 1.03", "least_change_taken_as_resolved": "0.65 eV"}}, "failed": {"barrier for electrons": "an error in a change of 1.63 eV, against a bar of 0.50 and 1.60 for predicting no change"}}, "known_limit": "Against 12 measured cases on GaN and SiC, ten of this method's conduction edges were within about 0.8 eV, as often high as low. MgO's was about 3 eV too low, and that of an oxide of Al and Ti 1.5 eV too high. So a change in the barrier for electrons between insulators was no better than predicting none. Where our DFT code holds a lanthanide's 4f shell in the core, it uses pslibrary's PAW files with an added f projector. That projector was set by agreement with VASP, so a repeat in VASP isn't wholly independent.", "caveats": ["The learned potential treated Tb as Y. DFT has Tb with its 4f shell in the core, so the edges leave out any 4f levels.", "By our own rule, a cell is partly crystallised if its cations' strongest Bragg peak is over half a perfect crystal's. Glassy ones have 0.15 to 0.4 of it, and some lie between.", "The hybrid's gaps of these glasses can miss those of real films by about 2 eV either way. Silica's is 9.9 eV against a measured 8.9 (Afanas'ev and Stesmans, 2000), and MgO's barriers on GaN are 2.3 eV for holes and 0.1 for electrons, against a measured 1.2 and 2.8 (Supardan and colleagues, 2019)."], "quench_ps": 13.8, "partly_crystallised": false, "strongest_bragg_peak_of_the_cations": 0.249, "barriers_ev": {"electrons": 0.691, "holes": 1.98}, "r2scan_gap_at_one_k_point_ev": 2.803, "largest_force_left_ev_angstrom": 0.025, "structure_from_learned_potential": {"lattice_angstrom": [[9.228, 5.328, 0.0], [-9.228, 5.328, 0.0], [0.0, 0.0, 46.459]], "sites_fractional": [["Si", 0.0004, 0.5001, 0.589], ["Si", 0.1673, 0.8349, 0.5903], ["Si", 0.0096, 0.0123, 0.5898], ["Si", 0.1735, 0.3387, 0.5906], ["Si", 0.3349, 0.6672, 0.59], ["Si", 0.3371, 0.1722, 0.5891], ["Si", 0.5049, 0.5071, 0.5915], ["Si", 0.6748, 0.8334, 0.5904], ["Si", 0.5012, 0.0022, 0.589], ["Si", 0.6697, 0.3326, 0.5897], ["Si", 0.8303, 0.6599, 0.5888], ["Si", 0.8308, 0.1652, 0.5906], ["C", 0.1685, 0.6684, 0.5766], ["C", 0.3336, 0.0013, 0.5764], ["C", 0.1726, 0.1737, 0.5751], ["C", 0.3375, 0.5029, 0.5764], ["C", 0.5043, 0.8343, 0.5776], ["C", 0.5058, 0.3394, 0.5772], ["C", 0.6687, 0.6674, 0.5757], ["C", 0.837, 0.0024, 0.5767], ["C", 0.6678, 0.1673, 0.5755], ["C", 0.8349, 0.4981, 0.575], ["C", 0.9994, 0.8352, 0.5779], ["C", 0.0022, 0.3326, 0.5775], ["Si", 0.167, 0.667, 0.5358], ["Si", 0.3331, 0.0001, 0.5357], ["Si", 0.1675, 0.1682, 0.5353], ["Si", 0.3341, 0.5001, 0.5359], ["Si", 0.5009, 0.8332, 0.5362], ["Si", 0.5012, 0.335, 0.5362], ["Si", 0.6665, 0.6665, 0.5355], ["Si", 0.8338, 0.0003, 0.536], ["Si", 0.667, 0.1669, 0.5354], ["Si", 0.8332, 0.4993, 0.5351], ["Si", 0.9997, 0.8338, 0.5363], ["Si", 0.0003, 0.3327, 0.5362], ["C", 0.1667, 0.5, 0.5222], ["C", 0.3333, 0.8333, 0.5222], ["C", 0.1667, 1.0, 0.5222], ["C", 0.3333, 0.3333, 0.5222], ["C", 0.5, 0.6667, 0.5222], ["C", 0.5, 0.1667, 0.5222], ["C", 0.6667, 0.5, 0.5222], ["C", 0.8333, 0.8333, 0.5222], ["C", 0.6667, 1.0, 0.5222], ["C", 0.8333, 0.3333, 0.5222], ["C", 0.0, 0.6667, 0.5222], ["C", 0.0, 0.1667, 0.5222], ["Si", 0.1667, 0.5, 0.4815], ["Si", 0.3333, 0.8333, 0.4815], ["Si", 0.1667, 1.0, 0.4815], ["Si", 0.3333, 0.3333, 0.4815], ["Si", 0.5, 0.6667, 0.4815], ["Si", 0.5, 0.1667, 0.4815], ["Si", 0.6667, 0.5, 0.4815], ["Si", 0.8333, 0.8333, 0.4815], ["Si", 0.6667, 1.0, 0.4815], ["Si", 0.8333, 0.3333, 0.4815], ["Si", 0.0, 0.6667, 0.4815], ["Si", 0.0, 0.1667, 0.4815], ["C", 0.1667, 0.6667, 0.4679], ["C", 0.3333, 0.0, 0.4679], ["C", 0.1667, 0.1667, 0.4679], ["C", 0.3333, 0.5, 0.4679], ["C", 0.5, 0.8333, 0.4679], ["C", 0.5, 0.3333, 0.4679], ["C", 0.6667, 0.6667, 0.4679], ["C", 0.8333, 0.0, 0.4679], ["C", 0.6667, 0.1667, 0.4679], ["C", 0.8333, 0.5, 0.4679], ["C", 0.0, 0.8333, 0.4679], ["C", 0.0, 0.3333, 0.4679], ["Si", 0.1667, 0.6667, 0.4273], ["Si", 0.3333, 0.0, 0.4273], ["Si", 0.1667, 0.1667, 0.4273], ["Si", 0.3333, 0.5, 0.4273], ["Si", 0.5, 0.8333, 0.4273], ["Si", 0.5, 0.3333, 0.4273], ["Si", 0.6667, 0.6667, 0.4273], ["Si", 0.8333, 0.0, 0.4273], ["Si", 0.6667, 0.1667, 0.4273], ["Si", 0.8333, 0.5, 0.4273], ["Si", 0.0, 0.8333, 0.4273], ["Si", 0.0, 0.3333, 0.4273], ["C", 1.0, 0.5, 0.4138], ["C", 0.1667, 0.8333, 0.4138], ["C", 0.0, 0.0, 0.4138], ["C", 0.1667, 0.3333, 0.4138], ["C", 0.3333, 0.6667, 0.4138], ["C", 0.3333, 0.1667, 0.4138], ["C", 0.5, 0.5, 0.4138], ["C", 0.6667, 0.8333, 0.4138], ["C", 0.5, 1.0, 0.4138], ["C", 0.6667, 0.3333, 0.4138], ["C", 0.8333, 0.6667, 0.4138], ["C", 0.8333, 0.1667, 0.4138], ["Si", 1.0, 0.5, 0.3731], ["Si", 0.1667, 0.8333, 0.3731], ["Si", 0.0, 0.0, 0.3731], ["Si", 0.1667, 0.3333, 0.3731], ["Si", 0.3333, 0.6667, 0.3731], ["Si", 0.3333, 0.1667, 0.3731], ["Si", 0.5, 0.5, 0.3731], ["Si", 0.6667, 0.8333, 0.3731], ["Si", 0.5, 1.0, 0.3731], ["Si", 0.6667, 0.3333, 0.3731], ["Si", 0.8333, 0.6667, 0.3731], ["Si", 0.8333, 0.1667, 0.3731], ["C", 0.1667, 0.6667, 0.3595], ["C", 0.3333, 0.0, 0.3595], ["C", 0.1667, 0.1667, 0.3595], ["C", 0.3333, 0.5, 0.3595], ["C", 0.5, 0.8333, 0.3595], ["C", 0.5, 0.3333, 0.3595], ["C", 0.6667, 0.6667, 0.3595], ["C", 0.8333, 0.0, 0.3595], ["C", 0.6667, 0.1667, 0.3595], ["C", 0.8333, 0.5, 0.3595], ["C", 0.0, 0.8333, 0.3595], ["C", 0.0, 0.3333, 0.3595], ["H", 0.1667, 0.6667, 0.3365], ["H", 0.3333, 0.0, 0.3365], ["H", 0.1667, 0.1667, 0.3365], ["H", 0.3333, 0.5, 0.3365], ["H", 0.5, 0.8333, 0.3365], ["H", 0.5, 0.3333, 0.3365], ["H", 0.6667, 0.6667, 0.3365], ["H", 0.8333, 0.0, 0.3365], ["H", 0.6667, 0.1667, 0.3365], ["H", 0.8333, 0.5, 0.3365], ["H", 0.0, 0.8333, 0.3365], ["H", 0.0, 0.3333, 0.3365], ["Si", 0.0002, 0.506, 0.9984], ["Si", 0.1631, 0.8344, 0.9997], ["Si", 0.9971, 0.0043, 0.0007], ["Si", 0.1655, 0.3363, 0.9999], ["Si", 0.3263, 0.6681, 0.999], ["Si", 0.3288, 0.1702, 0.9988], ["Si", 0.4993, 0.5069, 0.001], ["Si", 0.6666, 0.838, 0.0002], ["Si", 0.4968, 0.0033, 0.9998], ["Si", 0.6683, 0.3356, 0.9993], ["Si", 0.8271, 0.6701, 0.9986], ["Si", 0.8301, 0.1683, 0.0011], ["C", 0.1636, 0.6693, 0.014], ["C", 0.3304, 0.0035, 0.0125], ["C", 0.1651, 0.1695, 0.0138], ["C", 0.331, 0.5036, 0.0133], ["C", 0.497, 0.8353, 0.0121], ["C", 0.4993, 0.3362, 0.0119], ["C", 0.6651, 0.6715, 0.0143], ["C", 0.8309, 0.0028, 0.0144], ["C", 0.6638, 0.1684, 0.0139], ["C", 0.8322, 0.5042, 0.012], ["C", 0.9964, 0.8353, 0.0125], ["C", 0.998, 0.3372, 0.0125], ["Si", 0.166, 0.6668, 0.0541], ["Si", 0.3327, 0.0006, 0.0538], ["Si", 0.1666, 0.1671, 0.0542], ["Si", 0.3328, 0.5009, 0.0541], ["Si", 0.4993, 0.8335, 0.0537], ["Si", 0.4999, 0.3336, 0.0536], ["Si", 0.6668, 0.6677, 0.0544], ["Si", 0.8328, 0.0002, 0.0546], ["Si", 0.6661, 0.1669, 0.0543], ["Si", 0.8334, 0.501, 0.0535], ["Si", 0.9992, 0.8332, 0.0537], ["Si", 0.9999, 0.3344, 0.0538], ["C", 0.1667, 0.5, 0.0676], ["C", 0.3333, 0.8333, 0.0676], ["C", 0.1667, 1.0, 0.0676], ["C", 0.3333, 0.3333, 0.0676], ["C", 0.5, 0.6667, 0.0676], ["C", 0.5, 0.1667, 0.0676], ["C", 0.6667, 0.5, 0.0676], ["C", 0.8333, 0.8333, 0.0676], ["C", 0.6667, 1.0, 0.0676], ["C", 0.8333, 0.3333, 0.0676], ["C", 0.0, 0.6667, 0.0676], ["C", 0.0, 0.1667, 0.0676], ["Si", 0.1667, 0.5, 0.1084], ["Si", 0.3333, 0.8333, 0.1084], ["Si", 0.1667, 1.0, 0.1084], ["Si", 0.3333, 0.3333, 0.1084], ["Si", 0.5, 0.6667, 0.1084], ["Si", 0.5, 0.1667, 0.1084], ["Si", 0.6667, 0.5, 0.1084], ["Si", 0.8333, 0.8333, 0.1084], ["Si", 0.6667, 1.0, 0.1084], ["Si", 0.8333, 0.3333, 0.1084], ["Si", 0.0, 0.6667, 0.1084], ["Si", 0.0, 0.1667, 0.1084], ["C", 0.1667, 0.6667, 0.122], ["C", 0.3333, 0.0, 0.122], ["C", 0.1667, 0.1667, 0.122], ["C", 0.3333, 0.5, 0.122], ["C", 0.5, 0.8333, 0.122], ["C", 0.5, 0.3333, 0.122], ["C", 0.6667, 0.6667, 0.122], ["C", 0.8333, 0.0, 0.122], ["C", 0.6667, 0.1667, 0.122], ["C", 0.8333, 0.5, 0.122], ["C", 0.0, 0.8333, 0.122], ["C", 0.0, 0.3333, 0.122], ["Si", 0.1667, 0.6667, 0.1626], ["Si", 0.3333, 0.0, 0.1626], ["Si", 0.1667, 0.1667, 0.1626], ["Si", 0.3333, 0.5, 0.1626], ["Si", 0.5, 0.8333, 0.1626], ["Si", 0.5, 0.3333, 0.1626], ["Si", 0.6667, 0.6667, 0.1626], ["Si", 0.8333, 0.0, 0.1626], ["Si", 0.6667, 0.1667, 0.1626], ["Si", 0.8333, 0.5, 0.1626], ["Si", 0.0, 0.8333, 0.1626], ["Si", 0.0, 0.3333, 0.1626], ["C", 1.0, 0.5, 0.176], ["C", 0.1667, 0.8333, 0.176], ["C", 0.0, 0.0, 0.176], ["C", 0.1667, 0.3333, 0.176], ["C", 0.3333, 0.6667, 0.176], ["C", 0.3333, 0.1667, 0.176], ["C", 0.5, 0.5, 0.176], ["C", 0.6667, 0.8333, 0.176], ["C", 0.5, 1.0, 0.176], ["C", 0.6667, 0.3333, 0.176], ["C", 0.8333, 0.6667, 0.176], ["C", 0.8333, 0.1667, 0.176], ["Si", 1.0, 0.5, 0.2168], ["Si", 0.1667, 0.8333, 0.2168], ["Si", 0.0, 0.0, 0.2168], ["Si", 0.1667, 0.3333, 0.2168], ["Si", 0.3333, 0.6667, 0.2168], ["Si", 0.3333, 0.1667, 0.2168], ["Si", 0.5, 0.5, 0.2168], ["Si", 0.6667, 0.8333, 0.2168], ["Si", 0.5, 1.0, 0.2168], ["Si", 0.6667, 0.3333, 0.2168], ["Si", 0.8333, 0.6667, 0.2168], ["Si", 0.8333, 0.1667, 0.2168], ["C", 0.1667, 0.6667, 0.2304], ["C", 0.3333, 0.0, 0.2304], ["C", 0.1667, 0.1667, 0.2304], ["C", 0.3333, 0.5, 0.2304], ["C", 0.5, 0.8333, 0.2304], ["C", 0.5, 0.3333, 0.2304], ["C", 0.6667, 0.6667, 0.2304], ["C", 0.8333, 0.0, 0.2304], ["C", 0.6667, 0.1667, 0.2304], ["C", 0.8333, 0.5, 0.2304], ["C", 0.0, 0.8333, 0.2304], ["C", 0.0, 0.3333, 0.2304], ["H", 0.1667, 0.6667, 0.2534], ["H", 0.3333, 0.0, 0.2534], ["H", 0.1667, 0.1667, 0.2534], ["H", 0.3333, 0.5, 0.2534], ["H", 0.5, 0.8333, 0.2534], ["H", 0.5, 0.3333, 0.2534], ["H", 0.6667, 0.6667, 0.2534], ["H", 0.8333, 0.0, 0.2534], ["H", 0.6667, 0.1667, 0.2534], ["H", 0.8333, 0.5, 0.2534], ["H", 0.0, 0.8333, 0.2534], ["H", 0.0, 0.3333, 0.2534], ["O", 0.413, 0.8541, 0.8625], ["O", 0.3757, 0.4064, 0.9191], ["O", 0.3282, 0.8241, 0.9173], ["O", 0.2627, 0.8276, 0.6838], ["Ta", 0.6442, 0.6655, 0.9393], ["O", 0.8004, 0.6709, 0.9637], ["Ta", 0.5168, 0.8212, 0.7898], ["Tb", 0.5853, 0.8355, 0.71], ["O", 0.5138, 0.6658, 0.6725], ["O", 0.0501, 0.1499, 0.6781], ["O", 0.6774, 0.0018, 0.7902], ["Ta", 0.2073, 0.1954, 0.6538], ["O", 0.9811, 0.4951, 0.6238], ["O", 0.036, 0.0591, 0.624], ["O", 0.0773, 0.0847, 0.8202], ["O", 0.2001, 0.5546, 0.7411], ["Ta", 0.9273, 0.5957, 0.8241], ["O", 0.5379, 0.0168, 0.7276], ["O", 0.0252, 0.1707, 0.9211], ["Tb", 0.4761, 0.2898, 0.7634], ["O", 0.058, 0.0175, 0.7567], ["Ta", 0.1129, 0.4666, 0.7768], ["O", 0.3486, 0.144, 0.7285], ["O", 0.8155, 0.8493, 0.9186], ["O", 0.4991, 0.0165, 0.964], ["O", 0.5271, 0.6922, 0.8147], ["Ta", 0.8569, 0.0308, 0.9374], ["O", 0.9002, 0.4227, 0.837], ["O", 0.195, 0.3554, 0.6265], ["O", 0.7081, 0.3216, 0.7624], ["Ta", 0.0993, 0.8421, 0.6638], ["O", 0.3048, 0.6678, 0.9641], ["O", 0.2604, 0.0136, 0.8481], ["O", 0.7204, 0.0702, 0.9173], ["Tb", 0.8585, 0.0124, 0.6561], ["O", 0.4932, 0.1249, 0.6789], ["O", 0.5013, 0.7538, 0.7532], ["O", 0.3095, 0.3016, 0.8509], ["O", 0.524, 0.7115, 0.9137], ["Ta", 0.372, 0.0053, 0.7114], ["O", 0.8456, 0.7409, 0.7505], ["O", 0.6935, 0.5801, 0.9078], ["O", 0.0335, 0.217, 0.8654], ["O", 0.6298, 0.4907, 0.7403], ["O", 0.9931, 0.9244, 0.8753], ["Ta", 0.1337, 0.1207, 0.862], ["Ta", 0.4219, 0.487, 0.8283], ["O", 0.2409, 0.1498, 0.8991], ["Ta", 0.8917, 0.7432, 0.8932], ["O", 0.1601, 0.8332, 0.6252], ["Ta", 0.3297, 0.5347, 0.6562], ["Ta", 0.6313, 0.1593, 0.9388], ["O", 0.2048, 0.4676, 0.8115], ["O", 0.2218, 0.562, 0.684], ["O", 0.1753, 0.3345, 0.965], ["O", 0.3235, 0.0937, 0.7886], ["Tb", 0.0981, 0.4412, 0.8582], ["O", 0.7622, 0.8094, 0.6905], ["Ta", 0.9202, 0.8985, 0.7279], ["Ta", 0.2766, 0.858, 0.8373], ["O", 0.6788, 0.3207, 0.964], ["Ta", 0.8458, 0.4809, 0.6528], ["O", 0.7955, 0.6103, 0.6229], ["Ta", 0.1304, 0.9968, 0.7928], ["Ta", 0.6952, 0.6753, 0.6553], ["O", 0.0788, 0.8127, 0.8082], ["Ta", 0.8005, 0.5311, 0.7563], ["O", 0.3433, 0.571, 0.8616], ["O", 0.6996, 0.8246, 0.6254], ["O", 0.5055, 0.0152, 0.6238], ["O", 0.3332, 0.187, 0.6234], ["O", 0.8005, 0.9897, 0.7296], ["O", 0.8154, 0.1545, 0.9655], ["O", 0.8083, 0.1484, 0.6255], ["O", 0.0202, 0.7084, 0.9125], ["O", 0.0146, 0.5247, 0.9632], ["O", 0.3167, 0.1765, 0.9631], ["Ta", 0.1432, 0.6528, 0.7129], ["O", 0.0389, 0.8606, 0.7043], ["O", 0.3351, 0.3696, 0.6721], ["O", 0.7809, 0.5645, 0.7969], ["O", 0.5562, 0.2138, 0.9096], ["O", 0.6804, 0.8446, 0.9642], ["O", 0.3609, 0.8487, 0.8015], ["O", 0.6585, 0.0007, 0.6732], ["O", 0.161, 0.8251, 0.9645], ["Tb", 0.4834, 0.3499, 0.8859], ["O", 0.0084, 0.5567, 0.7853], ["O", 0.1786, 0.5625, 0.9042], ["O", 0.2284, 0.0427, 0.6703], ["O", 0.7996, 0.3118, 0.6719], ["O", 0.2439, 0.8229, 0.735], ["O", 0.5109, 0.5314, 0.9659], ["O", 0.952, 0.5612, 0.7281], ["O", 0.3272, 0.6536, 0.6251], ["O", 0.9817, 0.2833, 0.7668], ["O", 0.9161, 0.8181, 0.653], ["Ta", 0.163, 0.6838, 0.939], ["O", 0.5718, 0.4956, 0.8486], ["O", 0.4181, 0.4071, 0.7929], ["Tb", 0.7569, 0.1455, 0.7546], ["Ta", 0.3748, 0.7084, 0.8923], ["O", 0.8612, 0.652, 0.8572], ["O", 0.679, 0.3208, 0.6253], ["O", 0.7068, 0.5231, 0.672], ["O", 0.5132, 0.5354, 0.6268], ["Ta", 0.6306, 0.1375, 0.6535], ["Ta", 0.2289, 0.2428, 0.9352], ["O", 0.1259, 0.6718, 0.8467], ["O", 0.0091, 0.6272, 0.6742], ["O", 0.9879, 0.0168, 0.9659]]}, "structure_after_r2scan": {"lattice_angstrom": [[9.228, 5.328, 0.0], [-9.228, 5.328, 0.0], [0.0, 0.0, 46.459]], "sites_fractional": [["Si", 0.9991, 0.4981, 0.5892], ["Si", 0.1661, 0.8324, 0.5902], ["Si", 0.0083, 0.0093, 0.5898], ["Si", 0.172, 0.3361, 0.5904], ["Si", 0.3335, 0.665, 0.5901], ["Si", 0.3359, 0.1692, 0.5893], ["Si", 0.5035, 0.5043, 0.5911], ["Si", 0.6737, 0.8309, 0.5904], ["Si", 0.4998, 0.9996, 0.5892], ["Si", 0.668, 0.3299, 0.5896], ["Si", 0.8291, 0.6576, 0.5887], ["Si", 0.8294, 0.1624, 0.5908], ["C", 0.1673, 0.6663, 0.5768], ["C", 0.3326, 0.9991, 0.5765], ["C", 0.1716, 0.1713, 0.5753], ["C", 0.336, 0.5009, 0.5764], ["C", 0.5034, 0.8324, 0.5779], ["C", 0.5041, 0.3366, 0.5773], ["C", 0.6678, 0.6653, 0.5757], ["C", 0.8362, 0.0004, 0.5769], ["C", 0.6666, 0.1648, 0.5758], ["C", 0.8337, 0.4958, 0.5751], ["C", 0.9984, 0.833, 0.578], ["C", 0.0007, 0.3306, 0.5778], ["Si", 0.1668, 0.6666, 0.5359], ["Si", 0.3329, 0.9997, 0.5358], ["Si", 0.1675, 0.1679, 0.5354], ["Si", 0.3339, 0.4998, 0.5359], ["Si", 0.5008, 0.8329, 0.5362], ["Si", 0.501, 0.3345, 0.5361], ["Si", 0.6664, 0.6662, 0.5355], ["Si", 0.8337, 0.0, 0.536], ["Si", 0.6668, 0.1665, 0.5355], ["Si", 0.833, 0.4988, 0.5352], ["Si", 0.9994, 0.8334, 0.5362], ["Si", 0.0, 0.3323, 0.5363], ["C", 0.1667, 0.5, 0.5222], ["C", 0.3333, 0.8333, 0.5222], ["C", 0.1667, 1.0, 0.5222], ["C", 0.3333, 0.3333, 0.5222], ["C", 0.5, 0.6667, 0.5222], ["C", 0.5, 0.1667, 0.5222], ["C", 0.6667, 0.5, 0.5222], ["C", 0.8333, 0.8333, 0.5222], ["C", 0.6667, 1.0, 0.5222], ["C", 0.8333, 0.3333, 0.5222], ["C", 0.0, 0.6667, 0.5222], ["C", 0.0, 0.1667, 0.5222], ["Si", 0.1667, 0.5, 0.4815], ["Si", 0.3333, 0.8333, 0.4815], ["Si", 0.1667, 1.0, 0.4815], ["Si", 0.3333, 0.3333, 0.4815], ["Si", 0.5, 0.6667, 0.4815], ["Si", 0.5, 0.1667, 0.4815], ["Si", 0.6667, 0.5, 0.4815], ["Si", 0.8333, 0.8333, 0.4815], ["Si", 0.6667, 1.0, 0.4815], ["Si", 0.8333, 0.3333, 0.4815], ["Si", 0.0, 0.6667, 0.4815], ["Si", 0.0, 0.1667, 0.4815], ["C", 0.1667, 0.6667, 0.4679], ["C", 0.3333, 0.0, 0.4679], ["C", 0.1667, 0.1667, 0.4679], ["C", 0.3333, 0.5, 0.4679], ["C", 0.5, 0.8333, 0.4679], ["C", 0.5, 0.3333, 0.4679], ["C", 0.6667, 0.6667, 0.4679], ["C", 0.8333, 0.0, 0.4679], ["C", 0.6667, 0.1667, 0.4679], ["C", 0.8333, 0.5, 0.4679], ["C", 0.0, 0.8333, 0.4679], ["C", 0.0, 0.3333, 0.4679], ["Si", 0.1667, 0.6667, 0.4273], ["Si", 0.3333, 0.0, 0.4273], ["Si", 0.1667, 0.1667, 0.4273], ["Si", 0.3333, 0.5, 0.4273], ["Si", 0.5, 0.8333, 0.4273], ["Si", 0.5, 0.3333, 0.4273], ["Si", 0.6667, 0.6667, 0.4273], ["Si", 0.8333, 0.0, 0.4273], ["Si", 0.6667, 0.1667, 0.4273], ["Si", 0.8333, 0.5, 0.4273], ["Si", 0.0, 0.8333, 0.4273], ["Si", 0.0, 0.3333, 0.4273], ["C", 1.0, 0.5, 0.4138], ["C", 0.1667, 0.8333, 0.4138], ["C", 0.0, 0.0, 0.4138], ["C", 0.1667, 0.3333, 0.4138], ["C", 0.3333, 0.6667, 0.4138], ["C", 0.3333, 0.1667, 0.4138], ["C", 0.5, 0.5, 0.4138], ["C", 0.6667, 0.8333, 0.4138], ["C", 0.5, 1.0, 0.4138], ["C", 0.6667, 0.3333, 0.4138], ["C", 0.8333, 0.6667, 0.4138], ["C", 0.8333, 0.1667, 0.4138], ["Si", 1.0, 0.5, 0.3731], ["Si", 0.1667, 0.8333, 0.3731], ["Si", 0.0, 0.0, 0.3731], ["Si", 0.1667, 0.3333, 0.3731], ["Si", 0.3333, 0.6667, 0.3731], ["Si", 0.3333, 0.1667, 0.3731], ["Si", 0.5, 0.5, 0.3731], ["Si", 0.6667, 0.8333, 0.3731], ["Si", 0.5, 1.0, 0.3731], ["Si", 0.6667, 0.3333, 0.3731], ["Si", 0.8333, 0.6667, 0.3731], ["Si", 0.8333, 0.1667, 0.3731], ["C", 0.1667, 0.6667, 0.3595], ["C", 0.3333, 0.0, 0.3595], ["C", 0.1667, 0.1667, 0.3595], ["C", 0.3333, 0.5, 0.3595], ["C", 0.5, 0.8333, 0.3595], ["C", 0.5, 0.3333, 0.3595], ["C", 0.6667, 0.6667, 0.3595], ["C", 0.8333, 0.0, 0.3595], ["C", 0.6667, 0.1667, 0.3595], ["C", 0.8333, 0.5, 0.3595], ["C", 0.0, 0.8333, 0.3595], ["C", 0.0, 0.3333, 0.3595], ["H", 0.1667, 0.6667, 0.3365], ["H", 0.3333, 0.0, 0.3365], ["H", 0.1667, 0.1667, 0.3365], ["H", 0.3333, 0.5, 0.3365], ["H", 0.5, 0.8333, 0.3365], ["H", 0.5, 0.3333, 0.3365], ["H", 0.6667, 0.6667, 0.3365], ["H", 0.8333, 0.0, 0.3365], ["H", 0.6667, 0.1667, 0.3365], ["H", 0.8333, 0.5, 0.3365], ["H", 0.0, 0.8333, 0.3365], ["H", 0.0, 0.3333, 0.3365], ["Si", 0.0007, 0.502, 0.9986], ["Si", 0.1637, 0.8308, 0.9997], ["Si", 0.9979, 0.0012, 0.001], ["Si", 0.1661, 0.3327, 0.0], ["Si", 0.3273, 0.6647, 0.9995], ["Si", 0.329, 0.1664, 0.9992], ["Si", 0.4991, 0.5031, 0.0013], ["Si", 0.667, 0.8342, 0.0004], ["Si", 0.4968, 0.9998, 0.0002], ["Si", 0.6687, 0.3318, 0.9995], ["Si", 0.8275, 0.666, 0.9991], ["Si", 0.8307, 0.1648, 0.0011], ["C", 0.1643, 0.6664, 0.0141], ["C", 0.3304, 0.0001, 0.0126], ["C", 0.1655, 0.1666, 0.014], ["C", 0.3312, 0.5004, 0.0135], ["C", 0.4978, 0.8325, 0.0123], ["C", 0.4998, 0.3332, 0.012], ["C", 0.6653, 0.6682, 0.0145], ["C", 0.8314, 0.9997, 0.0144], ["C", 0.6644, 0.1651, 0.0141], ["C", 0.8328, 0.5008, 0.0122], ["C", 0.9973, 0.8324, 0.0125], ["C", 0.9985, 0.3336, 0.0125], ["Si", 0.166, 0.6664, 0.0542], ["Si", 0.3326, 0.9999, 0.0538], ["Si", 0.1666, 0.1666, 0.0543], ["Si", 0.3327, 0.5002, 0.0541], ["Si", 0.4995, 0.8329, 0.0538], ["Si", 0.5, 0.333, 0.0536], ["Si", 0.6667, 0.6672, 0.0545], ["Si", 0.8328, 0.9997, 0.0546], ["Si", 0.6662, 0.1663, 0.0544], ["Si", 0.8335, 0.5003, 0.0535], ["Si", 0.9994, 0.8327, 0.0537], ["Si", 0.9999, 0.3337, 0.0537], ["C", 0.1667, 0.5, 0.0676], ["C", 0.3333, 0.8333, 0.0676], ["C", 0.1667, 1.0, 0.0676], ["C", 0.3333, 0.3333, 0.0676], ["C", 0.5, 0.6667, 0.0676], ["C", 0.5, 0.1667, 0.0676], ["C", 0.6667, 0.5, 0.0676], ["C", 0.8333, 0.8333, 0.0676], ["C", 0.6667, 1.0, 0.0676], ["C", 0.8333, 0.3333, 0.0676], ["C", 0.0, 0.6667, 0.0676], ["C", 0.0, 0.1667, 0.0676], ["Si", 0.1667, 0.5, 0.1084], ["Si", 0.3333, 0.8333, 0.1084], ["Si", 0.1667, 1.0, 0.1084], ["Si", 0.3333, 0.3333, 0.1084], ["Si", 0.5, 0.6667, 0.1084], ["Si", 0.5, 0.1667, 0.1084], ["Si", 0.6667, 0.5, 0.1084], ["Si", 0.8333, 0.8333, 0.1084], ["Si", 0.6667, 1.0, 0.1084], ["Si", 0.8333, 0.3333, 0.1084], ["Si", 0.0, 0.6667, 0.1084], ["Si", 0.0, 0.1667, 0.1084], ["C", 0.1667, 0.6667, 0.122], ["C", 0.3333, 0.0, 0.122], ["C", 0.1667, 0.1667, 0.122], ["C", 0.3333, 0.5, 0.122], ["C", 0.5, 0.8333, 0.122], ["C", 0.5, 0.3333, 0.122], ["C", 0.6667, 0.6667, 0.122], ["C", 0.8333, 0.0, 0.122], ["C", 0.6667, 0.1667, 0.122], ["C", 0.8333, 0.5, 0.122], ["C", 0.0, 0.8333, 0.122], ["C", 0.0, 0.3333, 0.122], ["Si", 0.1667, 0.6667, 0.1626], ["Si", 0.3333, 0.0, 0.1626], ["Si", 0.1667, 0.1667, 0.1626], ["Si", 0.3333, 0.5, 0.1626], ["Si", 0.5, 0.8333, 0.1626], ["Si", 0.5, 0.3333, 0.1626], ["Si", 0.6667, 0.6667, 0.1626], ["Si", 0.8333, 0.0, 0.1626], ["Si", 0.6667, 0.1667, 0.1626], ["Si", 0.8333, 0.5, 0.1626], ["Si", 0.0, 0.8333, 0.1626], ["Si", 0.0, 0.3333, 0.1626], ["C", 1.0, 0.5, 0.176], ["C", 0.1667, 0.8333, 0.176], ["C", 0.0, 0.0, 0.176], ["C", 0.1667, 0.3333, 0.176], ["C", 0.3333, 0.6667, 0.176], ["C", 0.3333, 0.1667, 0.176], ["C", 0.5, 0.5, 0.176], ["C", 0.6667, 0.8333, 0.176], ["C", 0.5, 1.0, 0.176], ["C", 0.6667, 0.3333, 0.176], ["C", 0.8333, 0.6667, 0.176], ["C", 0.8333, 0.1667, 0.176], ["Si", 1.0, 0.5, 0.2168], ["Si", 0.1667, 0.8333, 0.2168], ["Si", 0.0, 0.0, 0.2168], ["Si", 0.1667, 0.3333, 0.2168], ["Si", 0.3333, 0.6667, 0.2168], ["Si", 0.3333, 0.1667, 0.2168], ["Si", 0.5, 0.5, 0.2168], ["Si", 0.6667, 0.8333, 0.2168], ["Si", 0.5, 1.0, 0.2168], ["Si", 0.6667, 0.3333, 0.2168], ["Si", 0.8333, 0.6667, 0.2168], ["Si", 0.8333, 0.1667, 0.2168], ["C", 0.1667, 0.6667, 0.2304], ["C", 0.3333, 0.0, 0.2304], ["C", 0.1667, 0.1667, 0.2304], ["C", 0.3333, 0.5, 0.2304], ["C", 0.5, 0.8333, 0.2304], ["C", 0.5, 0.3333, 0.2304], ["C", 0.6667, 0.6667, 0.2304], ["C", 0.8333, 0.0, 0.2304], ["C", 0.6667, 0.1667, 0.2304], ["C", 0.8333, 0.5, 0.2304], ["C", 0.0, 0.8333, 0.2304], ["C", 0.0, 0.3333, 0.2304], ["H", 0.1667, 0.6667, 0.2534], ["H", 0.3333, 0.0, 0.2534], ["H", 0.1667, 0.1667, 0.2534], ["H", 0.3333, 0.5, 0.2534], ["H", 0.5, 0.8333, 0.2534], ["H", 0.5, 0.3333, 0.2534], ["H", 0.6667, 0.6667, 0.2534], ["H", 0.8333, 0.0, 0.2534], ["H", 0.6667, 0.1667, 0.2534], ["H", 0.8333, 0.5, 0.2534], ["H", 0.0, 0.8333, 0.2534], ["H", 0.0, 0.3333, 0.2534], ["O", 0.4096, 0.8305, 0.8614], ["O", 0.3722, 0.3933, 0.9196], ["O", 0.3299, 0.8103, 0.9168], ["O", 0.2588, 0.8173, 0.684], ["Ta", 0.6455, 0.6567, 0.9398], ["O", 0.8005, 0.6625, 0.9643], ["Ta", 0.5171, 0.7995, 0.7901], ["Tb", 0.5779, 0.8224, 0.7098], ["O", 0.5111, 0.6593, 0.672], ["O", 0.0507, 0.1492, 0.6782], ["O", 0.6748, 0.9818, 0.7916], ["Ta", 0.206, 0.1891, 0.6537], ["O", 0.98, 0.4923, 0.6241], ["O", 0.0346, 0.053, 0.6243], ["O", 0.0748, 0.0578, 0.8206], ["O", 0.1965, 0.539, 0.7409], ["Ta", 0.9258, 0.5717, 0.8249], ["O", 0.5322, 0.0032, 0.7285], ["O", 0.0232, 0.1628, 0.9211], ["Tb", 0.4744, 0.2622, 0.7648], ["O", 0.0465, 0.994, 0.7575], ["Ta", 0.1159, 0.4479, 0.7769], ["O", 0.3387, 0.1238, 0.7298], ["O", 0.8193, 0.8377, 0.9192], ["O", 0.4987, 0.0095, 0.9644], ["O", 0.5295, 0.6727, 0.8154], ["Ta", 0.8559, 0.0193, 0.9373], ["O", 0.8981, 0.3986, 0.838], ["O", 0.1935, 0.3501, 0.6266], ["O", 0.708, 0.3013, 0.765], ["Ta", 0.0966, 0.8337, 0.6636], ["O", 0.307, 0.6617, 0.9646], ["O", 0.258, 0.9888, 0.8492], ["O", 0.7185, 0.0561, 0.9177], ["Tb", 0.8571, 0.0068, 0.6565], ["O", 0.4911, 0.1169, 0.6797], ["O", 0.5037, 0.7337, 0.7535], ["O", 0.31, 0.2809, 0.8511], ["O", 0.5245, 0.6997, 0.9139], ["Ta", 0.3675, 0.9917, 0.7114], ["O", 0.8366, 0.7171, 0.7506], ["O", 0.6923, 0.5665, 0.9088], ["O", 0.0328, 0.1912, 0.8656], ["O", 0.6246, 0.4618, 0.7408], ["O", 0.9942, 0.9049, 0.876], ["Ta", 0.1364, 0.0985, 0.8622], ["Ta", 0.4244, 0.4686, 0.8288], ["O", 0.2394, 0.1342, 0.9002], ["Ta", 0.8898, 0.7244, 0.8937], ["O", 0.1581, 0.828, 0.6254], ["Ta", 0.3276, 0.5274, 0.6552], ["Ta", 0.6353, 0.1507, 0.9398], ["O", 0.2086, 0.4502, 0.8118], ["O", 0.2193, 0.5532, 0.6838], ["O", 0.175, 0.3274, 0.9652], ["O", 0.3165, 0.0634, 0.7899], ["Tb", 0.0975, 0.4169, 0.8589], ["O", 0.7579, 0.7972, 0.6909], ["Ta", 0.9105, 0.8761, 0.7282], ["Ta", 0.2725, 0.8345, 0.8364], ["O", 0.6793, 0.314, 0.9644], ["Ta", 0.8412, 0.4739, 0.6525], ["O", 0.7936, 0.6068, 0.623], ["Ta", 0.1225, 0.9691, 0.7926], ["Ta", 0.6916, 0.6679, 0.6547], ["O", 0.0749, 0.7873, 0.8091], ["Ta", 0.7963, 0.5093, 0.7571], ["O", 0.3438, 0.5472, 0.8626], ["O", 0.6985, 0.8198, 0.6255], ["O", 0.5022, 0.0101, 0.6243], ["O", 0.3325, 0.1805, 0.6237], ["O", 0.7948, 0.9719, 0.7302], ["O", 0.8147, 0.1474, 0.9655], ["O", 0.8056, 0.1431, 0.626], ["O", 0.0183, 0.6924, 0.9135], ["O", 0.0161, 0.5168, 0.9635], ["O", 0.3162, 0.1685, 0.9637], ["Ta", 0.1395, 0.6389, 0.7129], ["O", 0.0364, 0.849, 0.705], ["O", 0.3349, 0.3639, 0.6717], ["O", 0.7806, 0.5451, 0.7977], ["O", 0.5612, 0.204, 0.9104], ["O", 0.6827, 0.8382, 0.9644], ["O", 0.3554, 0.8182, 0.8007], ["O", 0.6574, 0.9967, 0.6741], ["O", 0.1629, 0.8176, 0.9645], ["Tb", 0.4814, 0.3336, 0.8871], ["O", 0.0068, 0.5313, 0.7864], ["O", 0.1789, 0.5472, 0.905], ["O", 0.2232, 0.0341, 0.6709], ["O", 0.7963, 0.3064, 0.6721], ["O", 0.2407, 0.8072, 0.7352], ["O", 0.5099, 0.5252, 0.9661], ["O", 0.9488, 0.5441, 0.7291], ["O", 0.325, 0.65, 0.6252], ["O", 0.9853, 0.2631, 0.7679], ["O", 0.9139, 0.8118, 0.6536], ["Ta", 0.1655, 0.675, 0.9394], ["O", 0.5736, 0.4779, 0.8495], ["O", 0.4188, 0.3833, 0.794], ["Tb", 0.7587, 0.1273, 0.7561], ["Ta", 0.3736, 0.6908, 0.8922], ["O", 0.8618, 0.629, 0.8583], ["O", 0.6763, 0.317, 0.6256], ["O", 0.7016, 0.5157, 0.6719], ["O", 0.5102, 0.5305, 0.6267], ["Ta", 0.6282, 0.1312, 0.6537], ["Ta", 0.225, 0.2305, 0.9358], ["O", 0.1257, 0.648, 0.847], ["O", 0.0031, 0.6194, 0.675], ["O", 0.99, 0.0127, 0.966]]}, "definitions": "The barrier for holes is the channel's valence edge less the insulator's, and that for electrons is the insulator's conduction edge less the channel's. By our own rule, the glass's valence edge passes over one filled level for every 20 anions, which in oxides usually puts it 0.2 to 0.7 eV under the highest, and with nitrogen can put it further. Its conduction edge passes over up to as many empty levels that are spread over fewer than ten atoms.", "run_times": ["r²SCAN and HSE06 on the channel's crystal in our DFT code (8 atoms): 8 s on 16 vCPUs (Intel Xeon).", "melt, quench and vibrations of the glass with PET-MAD, 6 runs (99 atoms): 1,181 to 1,871 s each on 4 vCPUs (AMD EPYC, Intel Xeon).", "r²SCAN relaxation of the glass in our DFT code, 6 runs (99 atoms): 230 to 489 s each on 16 vCPUs (AMD EPYC, Intel Xeon).", "levels of the glass in our DFT code, once with HSE06 and twice with dielectric-dependent PBE0, 6 runs (99 atoms): 215 to 563 s each on 16 vCPUs (AMD EPYC, Intel Xeon).", "melt and quench of the insulator on the channel with PET-MAD, 10 runs (279 atoms): 994 to 2,806 s each on 16 vCPUs (AMD EPYC).", "r²SCAN relaxation of the stack in our DFT code, 10 runs (375 atoms): 221 to 491 s each on 16 vCPUs (AMD EPYC, Intel Xeon)."]}